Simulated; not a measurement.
{"material": "amorphous SiO₂/largely crystalline HfO₂ with an oxide layer of 75% Sn and 25% Al", "family": "dipole layers between amorphous silica and largely crystalline hafnia", "design": {"dopant": "Sn", "codopant": "Al", "share": 25}, "added_cations_1e14_per_cm2": {"Al": 1.81, "Sn": 5.44}, "method": "Learned potentials made this structure. NEP89 quenched the two films, and PET-MAD relaxed them, and then, with every mass set to 25 u, melted the middle of the stack at 5000 K, held it at 3200 K for 4.5 ps, cooled it to 1400 K in 9 ps and then to 100 K, and relaxed it. r²SCAN at 500 eV (PAW, Γ point, dipole correction) then relaxed it for up to 12 steps, towards 0.12 eV/Å. Atoms tagged 0 stayed where the potentials put them, and those tagged 2 moved as one body. The undoped stacks' and crystalline oxides' values were calculated beforehand in the DFT code, with the same PAW files. A threshold shift is the vacuum step of a blank, which is the same stack with a layer of HfO₂, less this stack's.", "check_against_measurements": "This method missed its check: for six elements, differences between mean shifts were 0.32 V off, where 0.25 was allowed and predicting no change gives 0.44. That supports a large change's direction, and not its size. The other quantities are unchecked. Measured with Al alone, in other stacks: +40 mV for each 10¹⁴/cm² (Suarez-Segovia et al., IEEE Electron Device Letters), and +0.12 V for 0.56 nm of its oxide (Zheng et al., IEEE Transactions on Electron Devices, 2022). No measured shift was compared for Sn.", "limits": "There is no silicon channel, gate metal or fixed charge, and the layer was put at the interface by hand. The potentials have no explicit long-range electrostatics. PET-MAD's energies favour large dipoles more than r²SCAN's do, so it probably exaggerates differences between layers. The slab's free faces can set its gap. The melt's height is fixed by an assumed volume for each oxide, which the added thickness mostly repeats.", "note": "This is one small glass. Its step scatters from glass to glass by 0.6 to 1.2 V, depending on the layer, so only the mean of many is a prediction. A state's shares are as the DFT code divides it among the atoms, and another division would give other shares.", "zero_of_the_shifts": "The blank only adds HfO₂ to HfO₂, which should shift nothing, yet its vacuum step lies 0.26 ± 0.05 V from that of the stack with no layer, for an unknown cause. So the zero of these shifts is unsure by about that much, and those from the blank were mostly more negative than the measured ones.", "threshold_shift_of_all_cells_V": {"mean": 0.015, "standard_error": 0.067, "cells": 117, "mean_from_the_stack_with_no_layer": 0.282}, "r2SCAN": {"vacuum_step_hafnia_less_silica_eV": -1.461, "slab_gap_eV": 2.619, "highest_filled_state_shares": {"O": 0.94, "Si": 0.0, "Hf": 0.05, "Sn": 0.0, "Al": 0.01}, "lowest_empty_state_shares": {"O": 0.57, "Si": 0.02, "Hf": 0.03, "Sn": 0.37, "Al": 0.01}, "threshold_shift_V": 0.046, "largest_force_left_eV_per_angstrom": 0.046, "dopants": {"Al": {"effective_coordination_number": 3.93, "oxygen_bond_angstrom": 1.755, "share_of_its_oxygens_on_Si": 0.25, "share_of_its_oxygens_on_Hf": 0.75}, "Sn": {"effective_coordination_number": 4.52, "oxygen_bond_angstrom": 1.984, "share_of_its_oxygens_on_Si": 0.46, "share_of_its_oxygens_on_Hf": 0.5}}, "Si_O_Si_bridges": 39, "oxygens_on_one_Si": 18, "O_O_bonds": 0}, "structure_from_the_learned_potentials": {"cell_angstrom": [10.5, 10.5, 29.0], "elements": "O O O O O Si Si O Si Si Si O Si Si O O O Si O Si Si O O Si Si Si O O O O O Si O O O O O O O O Si O O O Si O O O O O O O O Si O O O Si Si O Si Si Si O Si O Si O O O O O Hf O O O Hf O Hf O O O O O O O Hf O O O Hf Hf O O O O Hf O O O O O O Hf Hf O Hf O Hf O O Hf O O Hf Hf O O Hf O Hf O Hf O Hf O Hf O O Hf O Hf O O Hf O O O O O O O Hf Hf O O Sn O O O O Sn O Al O Sn Sn Sn O O O O Sn O Al O O", "tags": "10101100000011110010110100110001001100111010000101011100101101001011011021122222121211221221222121211111111222211122211221121112221212122121121111111111111111111111111", "positions_angstrom": [[4.754, 7.829, 14.714], [6.463, 9.793, 5.26], [8.114, 5.638, 12.414], [7.145, 3.904, 5.64], [7.279, 3.433, 11.388], [9.346, 0.839, 9.018], [5.062, 9.721, 6.098], [4.737, 3.018, 6.184], [2.286, 0.317, 6.177], [1.471, 7.931, 7.446], [6.609, 5.971, 8.533], [3.157, 4.156, 7.914], [1.122, 4.345, 16.441], [2.452, 5.643, 11.831], [1.19, 8.162, 9.057], [0.375, 3.361, 13.522], [5.326, 6.929, 8.158], [5.747, 4.28, 6.375], [0.329, 5.747, 16.516], [3.699, 2.698, 7.373], [0.274, 8.772, 10.267], [4.746, 2.935, 11.142], [3.79, 0.089, 5.541], [6.038, 2.662, 12.084], [8.681, 3.822, 6.208], [6.807, 9.943, 8.527], [10.018, 10.12, 9.807], [5.525, 9.245, 12.509], [4.597, 8.189, 5.988], [6.177, 4.528, 7.926], [0.676, 4.201, 8.552], [3.952, 1.964, 10.118], [8.748, 3.639, 7.828], [8.982, 10.395, 5.32], [2.845, 4.376, 12.714], [6.806, 5.798, 10.116], [1.889, 9.407, 6.889], [8.011, 6.479, 7.812], [9.766, 2.22, 9.749], [7.722, 0.754, 8.922], [2.158, 4.074, 9.211], [4.516, 2.015, 8.592], [6.397, 1.076, 11.916], [9.978, 0.842, 7.536], [9.97, 1.032, 5.921], [5.452, 10.163, 7.637], [8.366, 7.775, 5.497], [1.004, 6.301, 12.354], [2.732, 6.909, 7.194], [1.133, 9.133, 11.611], [0.962, 0.732, 5.313], [2.761, 2.046, 14.734], [4.187, 0.439, 10.696], [1.069, 9.518, 17.252], [9.45, 2.54, 5.561], [2.49, 1.681, 7.051], [8.841, 7.254, 17.746], [7.912, 9.303, 5.838], [5.609, 10.3, 11.266], [6.315, 9.486, 10.022], [9.066, 6.73, 6.552], [7.808, 4.893, 11.015], [4.341, 6.862, 6.848], [4.889, 5.607, 5.944], [4.837, 9.26, 13.984], [9.337, 5.275, 5.87], [9.735, 3.693, 9.092], [6.138, 7.768, 18.3], [0.046, 7.358, 6.882], [2.379, 5.274, 10.253], [9.213, 4.737, 10.212], [7.828, 9.237, 7.472], [9.587, 9.403, 22.2], [3.394, 6.95, 12.067], [3.576, 7.017, 17.655], [0.2, 0.654, 21.921], [6.919, 7.653, 23.292], [5.767, 2.403, 23.731], [4.328, 2.402, 22.211], [2.959, 9.395, 23.673], [6.239, 0.309, 18.1], [0.515, 5.904, 23.737], [2.487, 9.688, 16.477], [5.768, 5.907, 23.731], [3.652, 1.202, 17.808], [9.308, 2.231, 20.056], [6.92, 4.154, 23.297], [2.958, 5.898, 23.685], [6.745, 9.417, 20.151], [0.201, 4.152, 21.924], [9.584, 2.404, 22.203], [2.6, 7.738, 19.553], [2.922, 0.652, 21.726], [5.448, 4.152, 21.915], [2.959, 2.394, 23.69], [1.96, 7.415, 14.722], [9.586, 5.904, 22.2], [4.036, 2.339, 20.099], [0.516, 2.401, 23.74], [5.772, 2.129, 16.314], [4.075, 9.385, 19.68], [6.775, 2.351, 19.768], [5.156, 5.451, 16.048], [2.557, 0.615, 19.615], [10.471, 2.327, 18.366], [6.801, 5.831, 19.763], [3.48, 6.652, 15.694], [5.449, 7.65, 21.905], [4.33, 5.9, 22.21], [2.925, 7.64, 21.725], [8.206, 2.407, 23.669], [5.302, 5.838, 18.319], [7.419, 9.148, 16.0], [4.058, 5.95, 20.036], [1.668, 7.649, 23.31], [1.666, 4.148, 23.316], [8.175, 4.153, 21.712], [8.69, 1.196, 17.733], [6.234, 3.902, 15.422], [8.175, 0.658, 21.712], [6.916, 0.654, 23.294], [9.478, 4.194, 18.392], [7.852, 7.711, 19.643], [8.206, 9.404, 23.661], [2.692, 4.114, 19.637], [1.529, 3.865, 17.928], [5.28, 2.421, 18.403], [2.923, 4.141, 21.732], [0.516, 9.401, 23.738], [4.332, 9.4, 22.203], [4.104, 4.097, 18.231], [1.668, 0.65, 23.312], [3.292, 9.79, 13.729], [0.203, 7.654, 21.916], [7.874, 4.106, 19.581], [5.768, 9.403, 23.724], [8.207, 5.907, 23.664], [6.581, 4.121, 17.88], [8.177, 7.651, 21.709], [1.073, 8.068, 18.058], [0.966, 0.441, 18.13], [5.446, 0.654, 21.909], [3.583, 0.711, 15.82], [7.976, 0.545, 19.624], [2.337, 4.612, 15.405], [8.239, 1.359, 14.713], [9.409, 2.902, 14.67], [10.341, 9.541, 16.227], [5.328, 10.426, 15.049], [0.189, 2.974, 16.221], [1.704, 9.404, 20.128], [10.412, 6.125, 18.427], [1.47, 2.36, 19.818], [5.592, 9.329, 18.851], [9.447, 7.732, 14.105], [9.049, 8.122, 15.945], [2.207, 8.26, 12.982], [9.625, 6.83, 12.42], [9.287, 6.124, 20.093], [9.182, 9.386, 19.949], [8.118, 4.279, 15.204], [5.83, 3.23, 13.59], [7.252, 0.579, 16.253], [2.451, 2.629, 9.97], [2.098, 3.462, 13.962], [1.532, 5.913, 19.601], [9.575, 7.755, 10.711]]}, "structure_after_r2SCAN": {"cell_angstrom": [10.5, 10.5, 29.0], "elements": "O O O O O Si Si O Si Si Si O Si Si O O O Si O Si Si O O Si Si Si O O O O O Si O O O O O O O O Si O O O Si O O O O O O O O Si O O O Si Si O Si Si Si O Si O Si O O O O O Hf O O O Hf O Hf O O O O O O O Hf O O O Hf Hf O O O O Hf O O O O O O Hf Hf O Hf O Hf O O Hf O O Hf Hf O O Hf O Hf O Hf O Hf O Hf O O Hf O Hf O O Hf O O O O O O O Hf Hf O O Sn O O O O Sn O Al O Sn Sn Sn O O O O Sn O Al O O", "tags": "10101100000011110010110100110001001100111010000101011100101101001011011021122222121211221221222121211111111222211122211221121112221212122121121111111111111111111111111", "positions_angstrom": [[4.774, 7.827, 14.589], [6.463, 9.793, 5.26], [8.144, 5.567, 12.391], [7.145, 3.904, 5.64], [7.292, 3.387, 11.278], [9.317, 0.854, 9.003], [5.062, 9.721, 6.098], [4.737, 3.018, 6.184], [2.286, 0.317, 6.177], [1.471, 7.931, 7.446], [6.609, 5.971, 8.533], [3.157, 4.156, 7.914], [1.138, 4.359, 16.201], [2.516, 5.73, 11.712], [1.2, 8.186, 9.047], [0.428, 3.44, 13.272], [5.326, 6.929, 8.158], [5.747, 4.28, 6.375], [0.374, 5.773, 16.278], [3.699, 2.698, 7.373], [0.244, 8.788, 10.219], [4.744, 2.921, 11.112], [3.79, 0.089, 5.541], [6.057, 2.647, 12.016], [8.681, 3.822, 6.208], [6.807, 9.943, 8.527], [9.952, 10.116, 9.782], [5.567, 9.204, 12.415], [4.597, 8.189, 5.988], [6.177, 4.528, 7.926], [0.676, 4.201, 8.552], [3.938, 1.954, 10.106], [8.748, 3.639, 7.828], [8.982, 10.395, 5.32], [2.962, 4.478, 12.584], [6.805, 5.8, 10.117], [1.889, 9.407, 6.889], [8.011, 6.479, 7.812], [9.762, 2.221, 9.749], [7.694, 0.782, 8.9], [2.16, 4.08, 9.194], [4.516, 2.015, 8.592], [6.397, 1.058, 11.864], [9.978, 0.842, 7.536], [9.97, 1.032, 5.921], [5.452, 10.163, 7.637], [8.366, 7.775, 5.497], [1.051, 6.31, 12.25], [2.732, 6.909, 7.194], [1.087, 9.195, 11.558], [0.962, 0.732, 5.313], [2.791, 2.073, 14.492], [4.179, 0.421, 10.663], [1.09, 9.552, 17.012], [9.45, 2.54, 5.561], [2.49, 1.681, 7.051], [8.845, 7.277, 17.491], [7.912, 9.303, 5.838], [5.612, 10.288, 11.211], [6.334, 9.458, 9.998], [9.066, 6.73, 6.552], [7.807, 4.864, 10.977], [4.341, 6.862, 6.848], [4.889, 5.607, 5.944], [4.885, 9.248, 13.874], [9.337, 5.275, 5.87], [9.741, 3.689, 9.083], [6.142, 7.801, 18.053], [0.046, 7.358, 6.882], [2.422, 5.334, 10.151], [9.224, 4.749, 10.19], [7.828, 9.237, 7.472], [9.595, 9.43, 21.93], [3.406, 7.073, 11.93], [3.573, 7.04, 17.44], [0.208, 0.68, 21.65], [6.926, 7.679, 23.021], [5.775, 2.43, 23.46], [4.336, 2.428, 21.94], [2.967, 9.421, 23.402], [6.262, 0.341, 17.857], [0.523, 5.93, 23.466], [2.53, 9.731, 16.29], [5.776, 5.933, 23.46], [3.665, 1.242, 17.567], [9.312, 2.265, 19.782], [6.927, 4.18, 23.026], [2.966, 5.924, 23.414], [6.742, 9.449, 19.898], [0.208, 4.178, 21.653], [9.592, 2.43, 21.932], [2.603, 7.768, 19.304], [2.93, 0.678, 21.455], [5.455, 4.178, 21.644], [2.966, 2.42, 23.419], [1.963, 7.492, 14.597], [9.594, 5.93, 21.929], [4.04, 2.365, 19.838], [0.523, 2.427, 23.47], [5.777, 2.16, 16.081], [4.082, 9.412, 19.425], [6.782, 2.387, 19.525], [5.199, 5.513, 15.86], [2.556, 0.649, 19.358], [10.486, 2.351, 18.103], [6.819, 5.842, 19.5], [3.475, 6.636, 15.51], [5.457, 7.676, 21.634], [4.338, 5.926, 21.939], [2.933, 7.666, 21.454], [8.214, 2.433, 23.398], [5.32, 5.873, 18.084], [7.47, 9.209, 15.772], [4.066, 5.974, 19.782], [1.675, 7.675, 23.039], [1.673, 4.175, 23.046], [8.183, 4.18, 21.441], [8.688, 1.25, 17.465], [6.317, 3.972, 15.311], [8.183, 0.684, 21.441], [6.924, 0.68, 23.023], [9.512, 4.233, 18.132], [7.852, 7.746, 19.387], [8.214, 9.43, 23.39], [2.702, 4.137, 19.374], [1.564, 3.858, 17.667], [5.29, 2.445, 18.168], [2.93, 4.167, 21.462], [0.524, 9.427, 23.467], [4.34, 9.426, 21.932], [4.132, 4.127, 17.984], [1.675, 0.676, 23.041], [3.356, 9.833, 13.607], [0.211, 7.68, 21.645], [7.906, 4.124, 19.313], [5.775, 9.43, 23.453], [8.215, 5.934, 23.393], [6.62, 4.136, 17.601], [8.185, 7.678, 21.438], [1.063, 8.097, 17.811], [0.963, 0.476, 17.878], [5.453, 0.68, 21.638], [3.613, 0.748, 15.588], [7.975, 0.57, 19.359], [2.373, 4.633, 15.193], [8.29, 1.393, 14.463], [9.443, 2.942, 14.386], [10.393, 9.592, 15.947], [5.386, 10.441, 14.894], [0.204, 3.003, 15.951], [1.706, 9.436, 19.862], [10.421, 6.164, 18.168], [1.47, 2.391, 19.572], [5.594, 9.364, 18.592], [9.453, 7.771, 13.894], [9.088, 8.181, 15.724], [2.209, 8.342, 12.879], [9.661, 6.749, 12.295], [9.296, 6.153, 19.826], [9.186, 9.413, 19.65], [8.203, 4.314, 15.024], [5.883, 3.249, 13.498], [7.262, 0.634, 15.995], [2.443, 2.642, 9.971], [2.154, 3.505, 13.741], [1.54, 5.93, 19.331], [9.575, 7.733, 10.634]]}, "run_times": ["melt and quench of 2 cells with the learned potential PET-MAD, 64 runs (167 atoms): 3,048 to 6,376 s each on 4 vCPUs (AMD EPYC, Intel Xeon).", "r²SCAN relaxation, 128 runs (167 atoms): 121 to 1,069 s each on 16 vCPUs (AMD EPYC, Intel Xeon).", "HSE06 single point, 2 runs (167 atoms): 649 to 962 s each on 16 vCPUs (Intel Xeon)."]}